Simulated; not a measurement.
{"formula": "BaHfOS2", "space_group": "P4/mmm", "property": "band gap", "method": {"name": "HSE06, without phonons or spin–orbit coupling, but for the values that name the coupling", "program": "dft", "known_error": "In our tests on 150 semiconductors to which it gave 1 to 4 eV, HSE06 missed the measured gap by 0.3 eV on average, and was up to about 1 eV too narrow in ionic ones."}, "notes": ["The change that spin–orbit coupling makes to the gap is from HSE06 made self-consistent with it."], "structure": {"cell": {"a": 5.128, "c": 4.062}, "sites": [["Ba", "1a", 0, 0, 0], ["Hf", "1d", 0.5, 0.5, 0.5], ["O", "1c", 0.5, 0.5, 0], ["S", "2e", 0, 0.5, 0.5]], "relaxed_in": "r²SCAN", "starting_structure": "a calculated one from the Alexandria database"}, "values": {"band_gap_eV": 2.03, "gap_type": "indirect", "valence_top_at": "A", "conduction_bottom_at": "Γ", "least_direct_gap_eV": 2.18, "least_direct_gap_at": "Γ", "band_gap_with_spin_orbit_eV": 2.02, "least_direct_gap_with_spin_orbit_eV": 2.09}, "ground_state": {"method": "r²SCAN", "program": "dft", "energy_above_hull_meV_per_atom": 89, "band_gap_eV": 1.53, "band_gap_with_spin_orbit_eV": 1.5, "magnetic_order": "none"}, "run_times": {"this_property": ["HSE06 single point with band energies, 2 runs (5 atoms): 6 s (36 k-points, bands at 1 k-point) and 12 s (108 k-points, bands at 3 k-points) on 16 vCPUs (AMD EPYC).", "HSE06+SOC single point with band energies (5 atoms, 36 k-points, bands at 1 k-point): 18 s on 16 vCPUs (AMD EPYC).", "Together these used 9.6 vCPU-minutes."]}}